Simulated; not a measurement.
{"formula": "RbRuHCl6", "space_group": "P-1", "property": "electric field gradients and quadrupole couplings", "method": {"name": "r²SCAN+rVV10", "program": "dft", "known_error": "In our tests on 74 crystals, none a known magnet or with a U, 83 quadrupole couplings lay typically 10% from the measured ones, but small ones can be far off, and in four salts with nearly degenerate d orbitals Fe's Mössbauer splittings were mostly 1.6 to 3 times too large."}, "notes": ["The gradients are for atoms at rest. Vzz is the tensor's principal value of largest size. A coupling is the size of eQVzz/h, for the isotope's tabulated quadrupole moment Q (Stone, IAEA, INDC(NDS)-0833, 2021). A site's number counts its element's sites in the structure's order.", "The gradients are those of the magnetic state, whose order, uneven filling of the orbitals or slight distortion can give a site a gradient or an asymmetry that the structure's symmetry forbids. Where it makes a site's atoms differ, the largest is given. An NQR line leaves out the hyperfine field of that order, which would split it.", "Our tests had no ²H.", "The remaining notes are on the crystal's structure and ground state.", "Without a U, the gap in r²SCAN+rVV10 of a compound with moments on an open d shell can be several times too narrow.", "r²SCAN+rVV10 can choose the wrong magnetic order, or give one to a crystal that really has none."], "caution": "Some of these results are doubtful; see the notes after them.", "structure": {"cell": {"a": 5.974, "b": 5.98, "c": 6.19, "alpha": 78.11, "beta": 77.18, "gamma": 94.43}, "sites": [["Rb", "1a", 0, 0, 0], ["Ru", "1h", 0.5, 0.5, 0.5], ["H", "1g", 0, 0.5, 0.5], ["Cl", "2i", 0.159, 0.3143, 0.4447], ["Cl", "2i", 0.2865, 0.5661, 0.8344], ["Cl", "2i", 0.4323, 0.848, 0.2924]], "relaxed_in": "r²SCAN+rVV10", "starting_structure": "a calculated one from the Alexandria database"}, "values": {"sites": {"Rb": {"Vzz_1e21_V_per_m2": -2.03, "asymmetry": 0.95, "isotope": "87Rb", "quadrupole_coupling_size_MHz": 6.56, "highest_NQR_line_MHz": 3.74}, "Ru": {"Vzz_1e21_V_per_m2": 15.4, "asymmetry": 0.81, "isotope": "101Ru", "quadrupole_coupling_size_MHz": 171, "highest_NQR_line_MHz": 46.7}, "H": {"Vzz_1e21_V_per_m2": 0.52, "asymmetry": 0.27, "isotope": "2H", "quadrupole_coupling_size_MHz": 0.036, "highest_NQR_line_MHz": 0.029}, "Cl1": {"Vzz_1e21_V_per_m2": -15.7, "asymmetry": 0.58, "Vzz_axis": "at 90° to the line to its nearest atom, an H", "isotope": "35Cl", "quadrupole_coupling_size_MHz": 31.0, "highest_NQR_line_MHz": 16.4}, "Cl2": {"Vzz_1e21_V_per_m2": 17.2, "asymmetry": 0.12, "Vzz_axis": "towards a neighbouring Ru", "isotope": "35Cl", "quadrupole_coupling_size_MHz": 33.9, "highest_NQR_line_MHz": 17.0}, "Cl3": {"Vzz_1e21_V_per_m2": 18.1, "asymmetry": 0.11, "Vzz_axis": "towards a neighbouring Ru", "isotope": "35Cl", "quadrupole_coupling_size_MHz": 35.8, "highest_NQR_line_MHz": 17.9}}}, "ground_state": {"method": "r²SCAN+rVV10", "program": "dft", "energy_above_hull_meV_per_atom": 41, "magnetic_order": "antiferromagnetic"}, "notes_on_the_results": {"notes": ["By Löwdin's projections, Cl1's p orbital along the axis of Vzz holds 1.95 electrons, and the two across it 1.66 each on average; Cl2's p orbital along the axis of Vzz holds 1.61 electrons, and the two across it 1.90 each on average; Cl3's p orbital along the axis of Vzz holds 1.61 electrons, and the two across it 1.91 each on average. These counts move charge from anions to cations, so they compare only between sites with like neighbours, and to about 0.03 electron. In our tests such counts followed large changes of a gradient, but not always those of about 10%.", "Where the asymmetry is near 1, Vzz's sign and axis say little.", "The remaining notes are on the crystal's structure and ground state.", "The ground state leaves out spin–orbit coupling, which is strong on Ru, and can change or remove the moments, and with them the order and any gap."]}, "run_times": {"this_property": ["r²SCAN+rVV10 single point with electric field gradients (18 atoms, 100 k-points, spin-polarised): 46 s on 16 vCPUs (Intel Xeon).", "r²SCAN+rVV10 single point (18 atoms, 100 k-points, spin-polarised): 72 s on 16 vCPUs (Intel Xeon).", "Together these used 31 vCPU-minutes."]}}